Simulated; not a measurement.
{"property": "adsorption energy", "adsorbate": "SiI4", "adsorbate_name": "silicon tetraiodide", "adsorbate_formula": "I4Si", "surface": "bare C54-TiSi₂(001)", "series": ["Adsorption of the compounds SiX4 on bare C54-TiSi₂(001), changing the ligands", "Adsorption of the compounds MI4 on bare C54-TiSi₂(001), changing the central atom M", "Adsorption of SiI4 on bare silicides and aluminides, changing the compound"], "definition": "The energy of the slab with one adsorbate, less those of the relaxed clean slab and the free adsorbate, so that a negative one means binding. It has no zero-point, thermal or spin–orbit term.", "method": "Plane-wave PAW DFT, with a dipole correction and Gaussian smearing of 0.2 eV, extrapolated to none. r²SCAN+rVV10 relaxed the slabs at a cutoff of 570 eV with a shifted 2×2 mesh, and their energies are single points with a Γ-centred 3×3 mesh. rev-vdW-DF2, vdW-DF2 and optB88-vdW each relaxed the lowest structure and its references again, with no search of its own (so a looser form may be lower in it) and with the slab scaled to its own lattice, at 510 eV (570 for vdW-DF2 and optB88-vdW). The free adsorbate is in a box, at Γ with 0.01 eV of smearing. The DFT code's cutoffs are the middle of a smooth edge, and its single points have its search for lower electronic states. The slab's runs have no spin.", "slab": "The slab was cut from the bulk crystal, with 4 atomic layers. The lowest 2 are held at the bulk's places. Its cell has 32 Ti and 64 Si, and one adsorbate on one side, which is 0.64 per nm².", "search": "The learned potential PET-MAD with D3 and another learned potential proposed poses from 208 starts and 48 further moves. DFT took a few steps in 11 trials, and went on to relax 4. The search was for the whole molecule, and didn't look for its reactions, whose products may lie much lower. Starts were put in contact, so a barrier may lie between the gas and a structure here.", "known_errors": "This sort of face wasn't checked against measurements. On others r²SCAN+rVV10 mostly bound small adsorbates too strongly, with mean errors of 23% for atoms, radicals and CO on bare metals, 31% for other molecules there and 41% on bare conducting compounds. Against the RPA on its own structures, on Cu, Ru, Mo and TiN, r²SCAN+rVV10 bound molecules more strongly by 0.42 eV on average (44%, in 38 cases), and atoms and radicals by 0.45 eV (12%, in 17). rev-vdW-DF2 did so by 21% and 13%. In 70 random cases, two searches that were at least as thorough as this one differed by over 0.05 eV in five (by up to 1.2 eV, or about 50%), and in a sixth only one of them found a minimum with the molecule whole. So a lower structure is missed in a few per cent or more. In 25 cases, 1.3 to 2 times the area moved the energy by 0.02 eV on average (1%), and 0.19 at most. On ten metallic faces two more held layers moved CO's and O's energies by 0.06 eV on average (2%), and by 0.13 at most.", "notes": ["This four-layer slab takes a slight (2×1) distortion, which is calculated and not a measured one.", "The energies here count from a higher, metastable form."], "doubts": ["Some of these results are doubtful; see the notes after them."], "adsorption_energy_eV": {"r²SCAN+rVV10": -3.46, "rev-vdW-DF2": -3.57, "vdW-DF2": null, "optB88-vdW": -3.63}, "why_null": {"vdW-DF2": "The slab doesn't keep its form in that functional, where atoms of the clean one moved by up to 1.0 Å."}, "agreement": "The 3 functionals agree on the sign. They span 0.17 eV, or 5% of r²SCAN+rVV10's value.", "lower_product_from_another_start": {"about": "So in r²SCAN+rVV10 the whole adsorbate is at best metastable. The barrier to this wasn't calculated and may be high, and other products may lie lower.", "binding": "It is split into Si (bonded to the surface's Si and Ti) and 4 × I (bonded to the surface's Ti). Within the adsorbate 4 I–Si bonds opened.", "energy_from_the_same_zero_eV": {"r²SCAN+rVV10": -6.47, "rev-vdW-DF2": -6.35, "vdW-DF2": null, "optB88-vdW": -6.47}, "why_null": {"vdW-DF2": "The slab doesn't keep its form in that functional, where atoms of the clean one moved by up to 1.0 Å."}}, "in_r²SCAN+rVV10": {"geometry": {"about": "A bond here is a distance within 0.4 Å of the sum of two covalent radii, or 0.3 Å with H.", "binding": "3 of its I are each bonded to 1 Ti of the surface. Within the slab 3 Si–Si bonds opened.", "bonds_to_the_surface": {"adsorbate I (which had bonds to 1 Si) to surface Ti": {"ang": [2.78, 2.84, 2.85], "bond_index_ICOBI": [0.48, 0.43, 0.43]}}, "height_of_its_lowest_I_over_the_outermost_Si_and_Ti_ang": 2.56, "its_most_changed_bonds_free_and_adsorbed_ang": {"I–Si": [[2.438, 3.042], [2.438, 2.733], [2.438, 2.66], [2.438, 2.558]]}, "largest_move_in_the_slab_but_for_H_ang": {"Si": 0.39}, "shortest_distance_to_its_periodic_images_ang": 8.13}, "parts_of_the_energy_eV": {"straining_the_slab": 0.32, "straining_the_adsorbate": 2.79, "joining_the_two_in_those_shapes": -6.57}, "rVV10's_term_within_the_whole_eV": -0.71, "bader_charges_e": {"net_on_the_adsorbate's_atoms": -1.06, "at_its_closest_bonds_before_and_after": {"adsorbate I (which had bonds to 1 Si)": [-0.51, -0.48], "surface Ti": [1.23, 1.29]}}, "dipole_of_the_free_adsorbate_debye": 0.02, "work_function_clean_and_covered_eV": [3.84, 4.5], "d_band_centre_of_the_clean_site_from_the_fermi_level_eV": {"Ti": 0.96}, "vibrations": {"about": "Harmonic and unscaled. The slab is fixed but for atoms bonded to the adsorbate (unless 6.5 or more times as heavy as their partner), so some modes are partly the slab's. The zero-point change is with all of it fixed. The adsorbed list has only modes with over 12% of their kinetic energy on the adsorbate, so it may lack the I–Ti stretching against the surface, in which mostly the slab's lighter atom moves. Modes against the surface are rough, and those under 100 cm⁻¹ aren't listed.", "free_per_cm": [404, 402, 402, 168], "adsorbed_per_cm": [302, 264, 234, 220, 169, 168, 100], "change_of_zero_point_energy_on_adsorption_eV": -0.02}, "other_relaxed_structures": [{"binding": "3 of its I are each bonded to 1 Ti of the surface.", "closest_bonds": ["adsorbate I (which had bonds to 1 Si) to surface Ti, 2.74 Å", "adsorbate I (which had bonds to 1 Si) to surface Ti, 2.76 Å"], "energy_from_the_same_zero_eV": -3.43}], "structure": {"about": "In Å, from the slab's nearest atom, with z along the outward normal.", "cell_ang": [[12.547, 0.0, 0.0], [-1.763, 12.492, 0.0], [0.0, 0.0, 27.0]], "adsorbate": ["Si 0.18 -0.08 2.62", "I 2.72 -0.86 2.74", "I -0.30 0.36 5.09", "I 0.62 2.92 2.41", "I -1.34 -2.35 2.63"], "nearest_atoms_of_the_slab": ["Si 0.00 0.00 0.00", "Ti -1.68 -2.23 -0.12", "Ti 2.90 -0.71 -0.09", "Ti -0.72 2.54 -0.08", "Si 1.98 1.71 -0.23", "Si 1.01 4.74 -0.25", "Si -0.76 -4.78 -0.18", "Si 1.17 -2.90 -0.23", "Si -2.53 0.50 -0.10", "Si 3.78 -3.38 -0.13", "Si -3.34 -4.55 -0.19", "Si -4.39 -1.50 -0.21", "Si 5.60 -1.40 -0.19", "Si 4.57 1.62 -0.18"]}}, "as_the_other_functionals_relaxed_it": {"rev-vdW-DF2": {"lattice_longer_by_percent": 0.6, "binding": "3 of its I are each bonded to 1 Ti of the surface.", "bond_from_its_I_to_Ti_ang": 2.76}, "optB88-vdW": {"lattice_longer_by_percent": 1.0, "binding": "3 of its I are each bonded to 1 Ti of the surface. Within the slab 3 Si–Si bonds opened and 2 Si–Si bonds formed.", "bond_from_its_I_to_Ti_ang": 2.75}}, "orbital_levels_from_the_vacuum_eV": {"about": "An empty level within 1.2 eV of the vacuum is left out.", "r²SCAN+rVV10": {"free_adsorbate": {"highest_filled": -6.88, "lowest_empty": -3.25}}}, "notes_on_the_results": {"doubts": ["In rev-vdW-DF2 an atom of the slab far from the adsorbate moved by 0.3 Å, so that value may depend on the size of the cell, and compare two forms of the slab.", "It counts as whole, but has 1 I–Si bond stretched by over 18%, and so has gone part of the way to a reaction."]}, "runs_below": "They are those on the slab with its adsorbate, and any that ran out of memory. The references' had like inputs, and are left out with their warnings. The first steps were stopped after six on purpose, which the DFT code can call a failure.", "run_times": ["relaxations with a learned potential, and not DFT (101 atoms): 19 s on one shared H100.", "search for poses with the learned potential PET-MAD-S 1.6.0 and D3 (101 atoms): 1,065 s on 16 vCPUs (AMD EPYC).", "r²SCAN+rVV10 first steps from several poses in the DFT code, 4 runs (101 atoms): 388 to 1,584 s each on 8 vCPUs (AMD EPYC, Intel Xeon).", "r²SCAN+rVV10 relaxation, 4 runs (101 atoms): 86 to 1,482 s each on 8 vCPUs (AMD EPYC, Intel Xeon).", "r²SCAN+rVV10 forces at displaced structures, for vibrations, in the DFT code (101 atoms): 6,302 s on 8 vCPUs (Intel Xeon).", "r²SCAN+rVV10 single point, 3 runs (101 atoms): 332 to 871 s each on 16 vCPUs (Intel Xeon).", "rev-vdW-DF2 relaxation, 2 runs (101 atoms): 304 to 311 s each on 8 vCPUs (AMD EPYC, Intel Xeon).", "rev-vdW-DF2 single point, 2 runs (101 atoms): 53 to 56 s each on 16 vCPUs (AMD EPYC).", "vdW-DF2 relaxation, 2 runs (101 atoms): 490 to 1,123 s each on 8 vCPUs (Intel Xeon).", "vdW-DF2 single point, 2 runs (101 atoms): 56 to 173 s each on 16 vCPUs (AMD EPYC, Intel Xeon).", "optB88-vdW relaxation, 2 runs (101 atoms): 322 to 416 s each on 8 vCPUs (AMD EPYC, Intel Xeon).", "optB88-vdW single point, 2 runs (101 atoms): 50 to 550 s each on 16 vCPUs (AMD EPYC, Intel Xeon)."]}